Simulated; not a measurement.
{"formula": "Ag2NiSnF8", "space_group": "P2/m", "property": "relaxed structure and formation energy", "method": {"name": "r²SCAN+U (U = 2.4 eV on Ni)", "program": "dft", "known_error": "On oxides and halides with a U in our tests, it missed measured formation enthalpies by 0.03 eV per atom and volumes by 1% on average. Its competing phases and elements may have used any of our builds. Put on one zero, their energies agreed within 0.13 meV per atom in nine of ten, but about one magnetic run in fifty ended in another state."}, "notes": ["A learned potential took the relaxation's first steps, and DFT finished it. No distortion of lower symmetry was looked for, except any that an order of spins or orbitals brings, so the crystal may be unstable against one.", "The values with spin–orbit coupling rest on a further run, with no atom moved and the spins started along c. All the others leave it out.", "The hull is built from a list of measured and predicted phases of these elements, in the same method. Most of those were relaxed by a learned potential and then loosely by DFT, which in a few left the potential's cell as it was.", "The energies of the metals with a U, and of O₂, F₂ and Cl₂, each have a shift that is fitted to measured formation enthalpies.", "In our tests on fluorides of Cr and Co, the method favoured the metal's higher valence by about 0.2 eV per metal atom, which bears on the energy above the hull.", "A label such as F1 counts that element's sites, in the structure's order.", "The formation energy is relative to fcc Ag, Ni's fitted energy, grey Sn and F₂'s fitted energy.", "Our list of phases has no other structure of this formula, so none was compared.", "Its gap is called direct or indirect in the zone of the magnetic cell, which is twice as large as the crystal's primitive cell and folds its bands.", "In our tests on five chlorides and bromides, the gap in r²SCAN with a U was up to 1.5 eV too narrow. We have tested no fluoride, whose gap may be several eV too narrow.", "r²SCAN+U can choose the wrong magnetic order, or give one to a crystal that really has none."], "structure": {"cell": {"a": 5.054, "b": 6.361, "c": 5.578, "beta": 91.76}, "sites": [["Ag", "2i", 0, 0.23, 0], ["Ni", "1g", 0.5, 0, 0.5], ["Sn", "1h", 0.5, 0.5, 0.5], ["F", "2m", 0.2725, 0, 0.223], ["F", "2n", 0.264, 0.5, 0.2143], ["F", "4o", 0.2947, 0.263, 0.6372]], "relaxed_in": "r²SCAN+U (U = 2.4 eV on Ni)", "before_relaxation": {"source": "a calculated one from the Alexandria database", "space_group": "P2/m", "cell": {"a": 5.341, "b": 6.507, "c": 5.531, "beta": 92.78}, "sites": [["Ag", "2i", 0, 0.2295, 0], ["Ni", "1g", 0.5, 0, 0.5], ["Sn", "1h", 0.5, 0.5, 0.5], ["F", "2m", 0.2398, 0, 0.2488], ["F", "2n", 0.2284, 0.5, 0.2393], ["F", "4o", 0.3311, 0.2628, 0.6665]]}}, "values": {"formation_energy_eV_per_atom": -2.058, "energy_above_hull_meV_per_atom": 80, "band_gap_eV": 1.74, "gap_is_direct": false, "least_direct_gap_eV": 1.79, "density_g_per_cm3": 5.05, "volume_Å3_per_atom": 14.94, "magnetic_order": "antiferromagnetic", "kind_of_order_is_decided_in_this_method": true, "net_moment_μB_per_formula_unit": 0.0, "formation_energy_with_spin_orbit_eV_per_atom": -2.054, "band_gap_with_spin_orbit_eV": 1.67, "dimensions_of_bonding": 3, "is_polar": false, "nearest_neighbours_Å": {"Ni–F": 1.9, "Sn–F": 1.96, "Ag–F": 2.34}, "neighbours": {"Ag": "6 F (2 at 2.34, 2 at 2.46 and 2 at 2.56 Å) and 1 Ag at 2.93 Å [AgF₆ octahedron, angles 83 to 103°]", "Ni": "6 F (2 at 1.90 and 4 at 2.12 Å) [NiF₆ octahedron, uneven bonds, angles 76 to 104°]", "Sn": "6 F (2 at 1.96 and 4 at 2.00 Å) [SnF₆ octahedron, angles 82 to 98°]", "F1": "1 Ni at 1.90 Å and 2 Ag at 2.34 Å", "F2": "1 Sn at 1.96 Å and 2 Ag at 2.46 Å", "F3": "1 Sn at 2.00 Å, 1 Ni at 2.12 Å (Sn–F–Ni 101°) and 1 Ag at 2.56 Å"}, "shortest_distances_of_other_pairs_Å": {"Ni–Sn": 3.18, "Ag–Ni": 3.98}, "lowest_mixture_of_other_formulas": [{"formula": "Ag2SnF6", "space_group": "C2/m", "share_of_atoms": 0.75, "formation_energy_eV_per_atom": -2.082, "structure_is_from": "our own calculations"}, {"formula": "NiF2", "space_group": "P4_2/mnm", "share_of_atoms": 0.25, "formation_energy_eV_per_atom": -2.309, "structure_is_from": "the Materials Project"}], "energy_above_that_mixture_meV_per_atom": 80}, "notes_on_the_results": {"notes": ["The lowest orders that were compared lie within 1 meV per magnetic atom of each other, so in this method the crystal would order only below about 10 K, if at all, unless other pairs of spins couple more strongly.", "Through its 6 F, Ag shares edges with 2 Ag, and corners with 4 Ni and 4 Sn. Through its 6 F, Ni shares edges with 2 Sn, and corners with 8 Ag. Through its 6 F, Sn shares edges with 2 Ni, and corners with 8 Ag.", "Occupations of the d shells' natural orbitals, out of 1 for each spin, with U = 2.4 eV on Ni: Ni, majority 1.00 × 4, 0.99 and minority 1.00 × 3, 0.13, 0.06."]}, "run_times": {"relaxation_and_ground_state": ["The learned potential PET-OMat, first guess at the structure, which DFT may not use (12 atoms): 13 s on 4 vCPUs (AMD EPYC).", "r²SCAN+U single point, 12 runs: from 11 s (12 atoms, 48 k-points, light settings) to 31 s (24 atoms, 24 k-points, spin-polarised, light settings) on 4 vCPUs (AMD EPYC), summing to 4.0 min.", "r²SCAN+U single point (24 atoms, 32 k-points, spin-polarised, light settings): 12 s on 16 vCPUs (AMD EPYC).", "r²SCAN+U relaxation, 4 runs (spin-polarised): from 20 s (12 atoms, 224 k-points, 2 steps) to 29 s (24 atoms, 120 k-points, 2 steps) on 16 vCPUs (AMD EPYC), summing to 97 s.", "r²SCAN+U single point with band energies, 3 runs (24 atoms, spin-polarised): from 13 s (16 k-points, bands at 12 k-points) to 50 s (120 k-points, bands at 82 k-points) on 16 vCPUs (AMD EPYC), summing to 96 s.", "r²SCAN+U+SOC single point with band energies (24 atoms, 16 k-points, bands at 12 k-points): 2.3 min on 16 vCPUs (AMD EPYC).", "Together these used 1.8 vCPU-hours."]}}